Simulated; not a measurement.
{"formula": "NiPdPtAl", "space_group": "Pmmm", "property": "magnetic moments under pressure", "method": {"name": "r²SCAN, from cells of slightly less and more volume with the shape and atoms relaxed, at 0 K", "program": "dft", "known_error": "In our tests of r²SCAN on three strongly magnetic metals, the net moment's fall with pressure was within 12% of the measured one in two of them, but three times too small in YFe₂, and in 29 crystals whose d ln m/d ln V was 1 or more, another meta-GGA found no magnetic order in half, and typically differed by a factor of two in the rest."}, "notes": ["The values leave out spin–orbit coupling.", "The remaining notes are on the crystal's structure and ground state.", "r²SCAN can give a metal moments that are too large, or that the real one lacks, and can choose the wrong order."], "values": {"log_moment_slope_with_log_volume": 0.85, "hydrostatic_bulk_modulus_GPa": 206}, "structure": {"cell": {"a": 3.544, "b": 3.88, "c": 3.913}, "sites": [["Ni", "1a", 0, 0, 0], ["Pd", "1f", 0.5, 0.5, 0], ["Pt", "1d", 0.5, 0, 0.5], ["Al", "1g", 0, 0.5, 0.5]], "relaxed_in": "r²SCAN", "starting_structure": "a calculated one from the Alexandria database"}, "ground_state": {"method": "r²SCAN", "program": "dft", "energy_above_hull_meV_per_atom": 52, "magnetic_order": "ferromagnetic"}, "notes_on_the_results": {"notes": ["With 2% less and more volume (steps of 0.02 in ln V), and the shape and atoms relaxed, in the same magnetic order, the pressure changes by +4.32 and −3.91 GPa, which is a bulk modulus of 206 GPa. Each 1% of volume changes a by 0.36%, b by 0.31% and c by 0.33%.", "The integral of the spin density's size, which is 0.27 μB per atom, changes by −1.76% when squeezed and by +1.66% when stretched, so d ln m/d ln V is 0.85. The net moment changes by −0.009 and +0.008 μB per formula unit."]}, "run_times": {"this_property": ["r²SCAN relaxation in a fixed cell, 6 runs (4 atoms, 3,744 k-points, spin-polarised, 1 step): 12 to 21 s each on 16 vCPUs, summing to 1.8 min."]}}